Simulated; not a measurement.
{"formula": "YCuO2", "space_group": "P6_3/mmc", "property": "point defect", "of": {"defect": "interstitial H"}, "method": {"name": "DD-RSH-CAM supercell at one k-point, with the atoms held where r²SCAN left them after a search in PBEsol, and corrected for its size", "program": "VASP 6.6.1, with our DFT code for the band gap and the permittivities, and pydefect 0.10.1 for the correction", "known_error": "Hydrogen's levels were 0.13 eV from measured ones on average in eight semiconductors, though in wide gaps it came out deep where a shallow state is also seen."}, "notes": ["Charges from +1 to −1 were calculated, in a supercell of 72 atoms whose images lie 10.6 Å apart. There, at one mean-value k-point, away from Γ, VASP relaxed eleven defect structures with PBEsol, and then, with r²SCAN, the best at each charge that the defect held. A relaxation stops, often at its first step in the second functional, once it is predicted to gain under 4 meV more in the first or 8 meV in the second, and that gain is counted. One that runs out of steps may have up to 50 meV left. The size correction (after Kumagai and Oba) uses a static permittivity of 7.7 to 11.6 by axis.", "Only its likeliest places were calculated, so a lower one may have been missed. Only the nearest neighbours are listed, so longer bonds may be left out.", "The remaining notes are on the crystal's structure and ground state.", "r²SCAN binds monovalent Cu in oxides too weakly against divalent Cu and the metal, by about 0.1 eV for each Cu atom in our test against measurement. So it makes Cu₂O unstable against CuO and Cu, though the real one is stable.", "r²SCAN puts Cu's and Ag's filled d levels too high, so such a compound's gap is typically 0.8 to 1.5 eV too narrow, and can close."], "caution": "Some of these results are doubtful; see the notes after them.", "structure": {"cell": {"a": 3.533, "c": 11.329}, "sites": [["Y", "2a", 0, 0, 0], ["Cu", "2c", "1/3", "2/3", 0.25], ["O", "4f", "1/3", "2/3", 0.0904]], "relaxed_in": "r²SCAN", "starting_structure": "a calculated one from the Materials Project"}, "values": {"host_band_gap_eV": 5.01, "stable_charges": [1, 0, -1], "transition_levels": [{"charges": "+1/0", "above_valence_band_eV": 2.31, "below_conduction_band_eV": 2.7}, {"charges": "0/-1", "above_valence_band_eV": 2.97, "below_conduction_band_eV": 2.04}]}, "ground_state": {"method": "r²SCAN", "program": "our DFT code", "energy_above_hull_meV_per_atom": 20, "magnetic_order": "none"}, "notes_on_the_results": {"notes": ["VASP then ran DD-RSH-CAM on three of the defect's structures and on the perfect cell, with the atoms held. Those are the states that were stable in r²SCAN or might become so, and the hybrid hasn't tested any other charge. The valence-band top is the perfect cell's highest level, moved by r²SCAN's step from its k-point to the true top, and the gap of 5.0 eV is DD-RSH-CAM's by our DFT code. DD-RSH-CAM's share of exact exchange falls from 100% at short range to 22% at long range, which is the inverse of the crystal's electronic permittivity, and is half way between at 0.4 Å. In our tests DD-RSH-CAM gives Cu₂O its measured gap, but makes those of CuCl, CuBr and CuI 0.5 to 0.8 eV too wide.", "As the Fermi level rises through the gap, the defect's charge goes from +1 to 0, then −1. (+1/0) lies 2.31 eV above the valence-band top and 2.70 eV below the conduction-band bottom. (0/−1) lies 2.97 eV above the valence-band top and 2.04 eV below the conduction-band bottom.", "Counting from the valence-band top, the study from r²SCAN's energies, in HSE06's gap of 3.9 eV, has (+1/0) at 1.30 eV; (0/−1) at 2.20 eV. That puts (+1/0) 2.64 eV and (0/−1) 1.75 eV below HSE06's conduction-band bottom.", "At a charge of +1, it has 1 O at 1.00 Å. At a charge of 0, with one unpaired electron and 45% of the atoms' spin on one Cu, it has 3 Cu at 1.77 Å. At a charge of −1, it has 3 Cu at 1.75 to 1.79 Å and 1 Y at 2.57 Å.", "At a charge of 0, DD-RSH-CAM leaves a force of 0.7 eV/Å, net of any in the perfect cell, on an atom, so that state might gain up to some tenths of an eV by relaxing."]}, "run_times": {"this_property": ["Our DFT code, r²SCAN DFPT permittivity and Born charges with their ground state (8 atoms, 98 k-points, further k-points of its own for the field's response): 11 s on 4 vCPUs (AMD EPYC).", "Our DFT code, RPA@r²SCAN dielectric matrix at one q-point with its ground state (8 atoms, 9 k-points, 1,099 empty bands, 150 eV screening cutoff): 12 s on 16 vCPUs (AMD EPYC).", "Our DFT code, DD-RSH-CAM single point (8 atoms, 98 k-points): 15 s on 16 vCPUs (AMD EPYC).", "Our DFT code, DD-RSH-CAM's screened stand-in single point with band energies (8 atoms, 98 k-points, bands at 2 k-points): 36 s on 16 vCPUs (AMD EPYC).", "Our DFT code, r²SCAN single point (8 atoms, 98 k-points): 5 s on 4 vCPUs (Intel Xeon 6975P-C).", "Our DFT code, HSE06 single point with band energies (8 atoms, 98 k-points, bands at 2 k-points): 18 s on 16 vCPUs (AMD EPYC).", "Our DFT code, r²SCAN single point with band energies (8 atoms, 192 k-points, bands at 4 k-points): 6 s on 4 vCPUs (AMD EPYC).", "Our DFT code, r²SCAN DFPT Γ-point phonons, permittivity and Born charges with their ground state (8 atoms, 98 k-points, further k-points of its own for the field's response): 65 s on 4 vCPUs (Intel Xeon Platinum 8259CL).", "pydefect, finite-size charge corrections, 13 runs: 2 to 3 s each on 4 vCPUs (AMD EPYC), summing to 31 s.", "Its runs, timed or not, include those on the perfect crystal, and the semilocal search for the defect's structures."]}}